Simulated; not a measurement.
{"formula": "C10H9CuN3O6PV", "space_group": "P-1", "property": "relaxed structure and formation energy", "method": {"name": "r²SCAN+rVV10", "program": "dft", "known_error": "On molecular and organic crystals with hydrogen in our tests, none with a Hubbard U, it put 14 formation energies 0.1 eV per atom below their measured enthalpies, and made volumes 5% too small, on average. Its competing phases and elements may have used any of our builds. Put on one zero, their energies agreed within 0.13 meV per atom in nine of ten, but about one magnetic run in fifty ended in another state."}, "notes": ["DFT took every step of the relaxation. No distortion of lower symmetry was looked for, except any that an order of spins or orbitals brings, so the crystal may be unstable against one.", "The hull is built from a list of measured and predicted phases of these elements, in the same method. Most of those were relaxed by a learned potential and then loosely by DFT, which in a few left the potential's cell as it was.", "In our tests the cohesive energies of 22 transition metals missed by 0.4 eV per atom on average, and a compound carries its elements' errors in proportion.", "The formation energy leaves out zero-point energy, which matters with so much hydrogen, and in our tests those of compounds rich in N–H bonds lay 0.06 to 0.19 eV per atom below their measured enthalpies.", "An organic compound can lie far above the hull and still keep, since its bonds change only over high barriers.", "The groups are judged by their atoms' distances, and leave out bonds to metals.", "A label such as C1 counts that element's sites, in the structure's order.", "Our list of phases has no other structure of this formula, so none was compared.", "r²SCAN binds monovalent Cu in oxides too weakly against divalent Cu and the metal, by about 0.1 eV for each Cu atom in our test against measurement. So it makes Cu₂O unstable against CuO and Cu, though the real one is stable.", "Without a U, the gap in r²SCAN+rVV10 of a compound with moments on an open d shell can be several times too narrow.", "r²SCAN+rVV10 can choose the wrong magnetic order, or give one to a crystal that really has none."], "caution": "Some of these results are doubtful; see the notes after them.", "values": {"formation_energy_eV_per_atom": -0.632, "energy_above_hull_meV_per_atom": 196, "cohesive_energy_eV_per_atom": 5.22, "band_gap_eV": 1.3, "gap_is_direct": false, "least_direct_gap_eV": 1.38, "density_g_per_cm3": 2.22, "volume_Å3_per_atom": 9.96, "magnetic_order": "ferromagnetic", "kind_of_order_is_decided_in_this_method": false, "net_moment_μB_per_formula_unit": 1.0, "covalent_groups_of_non_metals_per_formula_unit": {"C10H9N3": 1, "PO4": 1}, "dimensions_of_bonding": 1, "is_polar": false, "nearest_neighbours_Å": {"N–H": 1.02, "C–H": 1.08, "C–N": 1.34, "P–O": 1.5, "V–O": 1.6, "Cu–O": 1.93}, "neighbours": {"Cu": "3 O (1 at 1.93, 1 at 2.07 and 1 at 2.14 Å) and 2 N at 1.95 and 2.01 Å", "V": "4 O (1 at 1.60, 1 at 1.66 and 2 at 1.83 Å) [VO₄ tetrahedron, uneven bonds, angles 105 to 112°]", "C1 and C6": "1 H at 1.08 Å, 1 N at 1.35 Å and 1 C at 1.37 Å (N–C–C 123°)", "C2, C3, C4, C8, C9 and C10": "1 H at 1.08 Å and 2 C at 1.37 to 1.41 Å (C–C–C 119°)", "C5 and C7": "2 N at 1.34 to 1.38 Å and 1 C at 1.40 to 1.41 Å", "P": "4 O (1 at 1.50, 1 at 1.51 and 2 at 1.59 Å)", "O1 and O2": "1 P at 1.50 to 1.51 Å and 1 Cu at 1.93 to 2.14 Å (P–O–Cu 120 to 141°)", "O3 and O4": "1 P at 1.59 Å and 1 V at 1.83 Å (P–O–V 125 to 128°)", "O5": "1 V at 1.60 Å", "O6": "1 V at 1.66 Å and 1 Cu at 2.07 Å (V–O–Cu 125°)", "N1 and N2": "2 C at 1.34 to 1.35 Å (118 to 119° apart) and 1 Cu at 1.95 to 2.01 Å", "N3": "1 H at 1.02 Å and 2 C at 1.37 and 1.38 Å (C–N–C 132°)", "H1, H2, H3, H4, H5, H7, H8 and H9": "1 C at 1.08 Å", "H6": "1 N at 1.02 Å, facing 1 O at 1.95 Å (N–H···O 144°)"}, "shortest_distances_of_other_pairs_Å": {"Cu–V": 3.31, "V–V": 3.82}, "lowest_mixture_of_other_formulas": [{"formula": "(NH4)2HPO4", "space_group": "P2_1/c", "share_of_atoms": 0.479, "formation_energy_eV_per_atom": -1.097, "structure_is_from": "the Materials Project"}, {"formula": "C", "share_of_atoms": 0.321}, {"formula": "V3O5(OH)", "space_group": "P2_1/c", "share_of_atoms": 0.104, "formation_energy_eV_per_atom": -2.485, "structure_is_by_analogy": true}, {"formula": "N2", "space_group": "P4_2/mnm", "share_of_atoms": 0.035, "formation_energy_eV_per_atom": -0.047, "structure_is_from": "the Materials Project"}, {"formula": "Cu", "share_of_atoms": 0.032}, {"formula": "NH4VP2O7", "space_group": "P2_1/c", "share_of_atoms": 0.017, "formation_energy_eV_per_atom": -1.868, "structure_is_from": "the Materials Project"}, {"formula": "NH4HCO3", "space_group": "Pccn", "share_of_atoms": 0.011, "formation_energy_eV_per_atom": -0.965, "structure_is_from": "the Materials Project"}], "energy_above_that_mixture_meV_per_atom": 196}, "structure": {"cell": {"a": 7.258, "b": 9.206, "c": 10.339, "alpha": 110.41, "beta": 107.27, "gamma": 86.62}, "sites": [["Cu", "2i", 0.1984, 0.5156, 0.2564], ["V", "2i", 0.4084, 0.6908, 0.1032], ["C", "2i", -0.0164, 0.7831, 0.8079], ["C", "2i", 0.0323, 0.0722, 0.3459], ["C", "2i", 0.0267, 0.918, 0.7918], ["C", "2i", 0.1299, 0.198, 0.461], ["C", "2i", 0.1709, 0.3315, 0.4362], ["C", "2i", 0.3247, 0.798, 0.4815], ["C", "2i", 0.3214, 0.6007, 0.5717], ["C", "2i", 0.4198, 0.9008, 0.6155], ["C", "2i", 0.4196, 0.6997, 0.7119], ["C", "2i", 0.4706, 0.8494, 0.7331], ["P", "2i", 0.1864, 0.3768, 0.9188], ["O", "2i", 0.0222, 0.3266, 0.7823], ["O", "2i", 0.1397, 0.3875, 0.0546], ["O", "2i", 0.3546, 0.2593, 0.9023], ["O", "2i", 0.2813, 0.5368, 0.9368], ["O", "2i", 0.2862, 0.8431, 0.1269], ["O", "2i", 0.4254, 0.62, 0.2335], ["N", "2i", 0.1162, 0.3404, 0.3034], ["N", "2i", 0.2796, 0.6491, 0.4587], ["N", "2i", 0.2719, 0.4527, 0.5548], ["H", "2i", 0.0006, 0.9666, 0.3609], ["H", "2i", 0.026, 0.7699, 0.9123], ["H", "2i", 0.1053, 0.0135, 0.8852], ["H", "2i", 0.2821, 0.8301, 0.3859], ["H", "2i", 0.1724, 0.1991, 0.5711], ["H", "2i", 0.3323, 0.4249, 0.645], ["H", "2i", 0.4558, 1.0183, 0.6281], ["H", "2i", 0.4514, 0.0728, 0.1605], ["H", "2i", 0.4528, 0.6552, 0.7999]], "relaxed_in": "r²SCAN+rVV10", "before_relaxation": {"source": "a measured one from the Crystallography Open Database", "space_group": "P-1", "cell": {"a": 7.391, "b": 9.863, "c": 10.311, "alpha": 107.03, "beta": 105.12, "gamma": 98.16}, "sites": [["Cu", "2i", 0.117, 0.4908, 0.2486], ["V", "2i", 0.4653, 0.7006, 0.1146], ["C", "2i", 0.0277, 0.8166, 0.825], ["C", "2i", 0.0385, 0.0304, 0.3078], ["C", "2i", 0.049, 0.9534, 0.8171], ["C", "2i", 0.1436, 0.1497, 0.4235], ["C", "2i", 0.1647, 0.2875, 0.4107], ["C", "2i", 0.2785, 0.7534, 0.489], ["C", "2i", 0.3038, 0.5568, 0.5562], ["C", "2i", 0.3833, 0.849, 0.6218], ["C", "2i", 0.4175, 0.6472, 0.6958], ["C", "2i", 0.4532, 0.7938, 0.7264], ["P", "2i", 0.1683, 0.396, 0.933], ["O", "2i", 0.0053, 0.359, 0.7991], ["O", "2i", 0.1102, 0.3921, 0.0589], ["O", "2i", 0.2971, 0.2845, 0.9087], ["O", "2i", 0.2968, 0.5493, 0.9608], ["O", "2i", 0.4044, 0.8501, 0.121], ["O", "2i", 0.4723, 0.6687, 0.2581], ["N", "2i", 0.0818, 0.3058, 0.288], ["N", "2i", 0.2368, 0.6071, 0.4528], ["N", "2i", 0.2713, 0.4065, 0.5286], ["H", "2i", 0.072, 0.945, 0.344], ["H", "2i", 0.088, 0.81, 0.926], ["H", "2i", 0.152, 0.021, 0.915], ["H", "2i", 0.213, 0.795, 0.411], ["H", "2i", 0.233, 0.13, 0.51], ["H", "2i", 0.348, 0.394, 0.612], ["H", "2i", 0.411, 0.959, 0.628], ["H", "2i", 0.439, 0.144, 0.176], ["H", "2i", 0.478, 0.588, 0.758]]}}, "measured": ["The calculation began from the structure of COD 7204588 (J. Mater. Chem., 2003, doi:10.1039/b212463g)."], "notes_on_the_results": {"notes": ["Another state ties with parallel spins, which are shown by convention.", "The lowest orders that were compared lie within 1 meV per magnetic atom of each other, so in this method the crystal would order only below about 10 K, if at all, unless other pairs of spins couple more strongly.", "The crystal's relaxation moved far from the starting structure.", "Its volume ends 8% smaller and its cell's b ends 7% shorter than in the measured structure from which it began. The calculation leaves out thermal and zero-point expansion.", "Through its 3 O and 2 N, Cu shares corners with 1 V and 2 P. Through its 4 O, V shares corners with 1 Cu and 2 P. Through its 4 O, P shares corners with 2 Cu and 2 V. That count leaves out C.", "The strongest bonds, judged by their lengths, form chains, and the shortest contact between those is O–H at 1.95 Å. Between atoms other than H it is O–N at 2.84 Å.", "Started from a learned potential's guess instead, DFT ends with 60 of the 62 atoms over 0.15 Å from the places that are given, by up to 0.85 Å for O, in a cell that is strained by up to 10%, and with other spins. That is 55 meV higher for all 62 atoms together, though on another k-mesh.", "The formation energy is relative to fcc Cu, bcc V, graphite, black P (measured enthalpies usually start from red P or else from white P, which lies higher), O₂ molecules, N₂ molecules and H₂ molecules.", "The magnetic order is undecided, since the lowest states are too close to rank with confidence.", "The gap depends on the order: in r²SCAN+rVV10 and on the same k-points, another state, with opposed spins and no net moment, has a gap that is 0.06 eV wider.", "The band gap is indirect, from the zone-boundary point k = (0, 0.5, 0) to the zone-boundary point k = (0.5, 0, −0.5). Both edges of the gap belong to the minority spin. The least direct gap within one spin lies at a point near k = (0.16, 0.42, −0.64). Here k is in the reciprocal axes of the conventional cell."]}, "run_times": {"relaxation_and_ground_state": ["The learned potential PET-OMat, first guess at the structure, which DFT may not use (62 atoms): 49 s on 4 vCPUs (AMD EPYC).", "r²SCAN+rVV10 single point, 51 runs: from 10 s (62 atoms, 16 k-points, light settings) to 61 s (124 atoms, 24 k-points, spin-polarised, light settings) on 16 vCPUs (AMD EPYC), summing to 26 min.", "r²SCAN+rVV10 relaxation, 12 runs (spin-polarised): from 24 s (62 atoms, 16 k-points, 2 steps) to 3.8 min (62 atoms, 12 k-points, 28 steps) on 16 vCPUs (AMD EPYC), summing to 19 min.", "r²SCAN+rVV10 single point with band energies, 2 runs (62 atoms, 72 k-points, spin-polarised): 86 s (bands at 79 k-points) and 88 s (bands at 44 k-points) on 16 vCPUs (AMD EPYC).", "Together these used 13 vCPU-hours."]}}